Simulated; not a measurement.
{"formula": "AuZn2", "space_group": "Pnma", "property": "Bader charges", "method": {"name": "r²SCAN, with Bader's analysis of the density", "program": "our DFT code", "known_error": "In our tests on over 100 crystals, our DFT code's and VASP's mean charges of an element differed by 0.01 e in the median, and by about 0.3 e at most, in perchlorates, where our DFT code's match a calculation with all the electrons."}, "notes": ["A Bader charge is not an oxidation state: in a salt it's usually smaller, and in an alloy it also counts how the atoms share the space.", "Our own script averages the atoms' charges, and gives any maximum of the density on a bond between two like atoms of a non-metal or metalloid to those atoms.", "Electrons between the atoms, as in an electride, count as an atom's unless the density has a maximum there.", "The values leave out spin–orbit coupling."], "values": {"mean_charges_e": {"Au": -0.86, "Zn": 0.43}, "mean_basin_volumes_Å3": {"Au": 20.9, "Zn": 12.7}}, "structure": {"cell": {"a": 5.23, "b": 4.254, "c": 8.344}, "sites": [["Au", "4c", 0.2169, 0.25, 0.1537], ["Zn", "4c", 0.1085, 0.25, 0.8273], ["Zn", "4c", 0.1779, 0.25, 0.4771]], "relaxed_in": "r²SCAN", "starting_structure": "a calculated one from the Alexandria database"}, "ground_state": {"method": "r²SCAN", "program": "our DFT code", "energy_above_hull_meV_per_atom": 0, "magnetic_order": "none"}, "run_times": {"this_property": ["Our DFT code, r²SCAN single point with Bader charges (12 atoms, 480 k-points): 62 s on 4 vCPUs (Intel Xeon)."]}}